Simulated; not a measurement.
{"formula": "Na3Mg2PaTe6", "space_group": "C2/m", "property": "band gap", "method": {"name": "HSE06, without phonons or spin–orbit coupling, but for the values that name the coupling", "program": "dft", "known_error": "In our three tests on gaps that end in an empty f level, HSE06 without spin–orbit coupling lay 0 to 1.1 eV above the measured optical gap."}, "notes": ["HSE06's band edges were sought on its k-mesh, at points where the ground state's bands lie at or near their edges, and where its own levels pointed to a narrower gap. So a place that symmetry doesn't fix is usually taken from those bands, and is only rough.", "The change that spin–orbit coupling makes to the gap is from HSE06 made self-consistent with it.", "Coordinates of k are in the reciprocal axes of the conventional cell.", "The remaining notes are on the crystal's structure and ground state.", "Few compounds of Pa have been made, so a missing competing phase is likelier than usual."], "structure": {"cell": {"a": 7.423, "b": 12.849, "c": 7.829, "beta": 108.43}, "sites": [["Na", "2a", 0, 0, 0], ["Na", "4g", 0, 0.3351, 0], ["Mg", "4h", 0, 0.167, 0.5], ["Pa", "2d", 0, 0.5, 0.5], ["Te", "4i", 0.2397, 0, 0.7266], ["Te", "8j", 0.2435, 0.3322, 0.7281]], "relaxed_in": "r²SCAN+rVV10", "starting_structure": "a calculated one from the Alexandria database"}, "values": {"band_gap_eV": 2.06, "gap_type": "indirect", "valence_top_at": "near k = (0.35, 1, −0.31)", "conduction_bottom_at": "zone-boundary point k = (0, 1, 0.5)", "least_direct_gap_eV": 2.14, "least_direct_gap_at": "near k = (0.35, 1, −0.31)", "band_gap_with_spin_orbit_eV": 1.83, "least_direct_gap_with_spin_orbit_eV": 1.87}, "ground_state": {"method": "r²SCAN+rVV10", "program": "dft", "energy_above_hull_meV_per_atom": 0, "band_gap_eV": 1.28, "band_gap_with_spin_orbit_eV": 1.1, "magnetic_order": "none"}, "run_times": {"this_property": ["HSE06 single point with band energies, 2 runs (12 atoms): 1.9 min (18 k-points, bands at 4 k-points) and 6.2 min (45 k-points, bands at 9 k-points) on 16 vCPUs (Intel Xeon).", "HSE06+SOC single point with band energies (12 atoms, 18 k-points, bands at 4 k-points): 9.1 min on 32 vCPUs (Intel Xeon).", "Together these used 7.0 vCPU-hours."]}}